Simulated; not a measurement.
{"formula": "Rb2TiTeO6", "space_group": "R3", "property": "refractive index and optical absorption", "method": {"name": "r²SCAN by independent particles, moved to HSE06's gap, without excitons, local fields, phonons or spin–orbit coupling", "program": "dft", "known_error": "In our tests on 54 crystals with direct gaps over 1.2 eV, it missed the refractive index measured below the gap by 3% on average, while Abbe numbers were about a quarter too high, and absorption near the edge was often only half the measured."}, "notes": ["If p, d or f levels of Te form a band edge, spin–orbit coupling mixes them, which can brighten a weak or forbidden transition, though not one that parity forbids, and can shrink the spread between polarisations.", "The onsets share the error of HSE06's gap. In our tests on 25 oxides of early transition metals to which it gave 2 to 4 eV, HSE06 missed the measured gap, mostly an edge of absorption, by 0.4 eV on average, and was usually too wide.", "The remaining notes are on the crystal's structure and ground state.", "The gap in r²SCAN is typically 20 to 30% too narrow, by our tests."], "structure": {"cell": {"a": 5.356, "c": 19.239}, "sites": [["Rb", "3a", 0, 0, 0], ["Rb", "3a", 0, 0, 0.2756], ["Ti", "3a", 0, 0, 0.4733], ["Te", "3a", 0, 0, 0.8009], ["O", "9b", 0.0818, 0.3353, 0.4114], ["O", "9b", 0.0808, 0.7382, 0.5276]], "relaxed_in": "r²SCAN", "starting_structure": "a calculated one, made by putting other elements into a structure from the Materials Project or the Crystallography Open Database and relaxing it with the learned potential PET-OMat"}, "values": {"refractive_index_at_long_wavelengths": 1.84, "electronic_permittivity": 3.4, "refractive_index_at_589_nm": 1.88, "refractive_index_at_589_nm_by_polarisation": {"across c": 1.91, "along c": 1.82}, "birefringence_at_long_wavelengths": 0.077, "birefringence_at_589_nm": 0.089, "abbe_number": 30, "onset_of_direct_absorption_at_1_per_μm_eV": 4.23, "onset_above_band_gap_eV": 0.32, "onset_of_direct_absorption_at_10_per_μm_eV": 5.03, "direct_absorption_at_589_nm_per_μm": 0, "efficiency_of_an_ideal_solar_cell_0.5_μm_thick_by_direct_absorption_percent": 0.0}, "ground_state": {"method": "r²SCAN", "program": "dft", "energy_above_hull_meV_per_atom": 9, "magnetic_order": "none"}, "notes_on_the_results": {"notes": ["Every transition is moved up by 1.18 eV, which makes the least direct gap 3.91 eV, as in HSE06. That is also its band gap.", "The transition across r²SCAN's least direct gap, at Γ, is weak: its Kane energy 2|p|²/m is 0.06 eV, as a mean over polarisations (0.00 across c and 0.18 along c). The first transition at that point whose mean Kane energy is 1 eV or more lies 1.21 eV higher.", "Direct absorption that is under 1 per μm, but can still matter in a thick piece, begins at the least direct gap of 3.91 eV.", "Some polarisation reaches 1 per μm at 4.20 eV, and at 4.67 eV all of them do, a spread of 0.47 eV. By axis, it is first reached at 4.20 eV across c and 4.67 eV along c.", "Up to 11 eV, the mean ε₂, smoothed by 0.1 eV, has 5 peaks, of which the lowest in energy and the most prominent are 3.1 at 6.1 eV, 2.9 at 7.2 eV, 4.6 at 7.9 eV and 3.7 at 9.2 eV."]}, "run_times": {"this_property": ["HSE06 single point with band energies (10 atoms, 81 k-points, bands at 4 k-points): 20 s on 16 vCPUs (AMD EPYC).", "r²SCAN single point with independent-particle optics (10 atoms, 128 k-points, 80 bands, k·p interpolation between the k-points): 35 s on 4 vCPUs (Intel Xeon).", "r²SCAN single point with independent-particle optics (10 atoms, 128 k-points, 1 k-point for the optics, 23 empty bands): 15 s on 4 vCPUs (Intel Xeon).", "Together these used 8.7 vCPU-minutes."]}}